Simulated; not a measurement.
{"formula": "BaCa4Pd", "space_group": "P2_1/m", "property": "Bader charges", "method": {"name": "r²SCAN, with Bader's analysis of the density", "program": "our DFT code", "known_error": "In our tests on over 100 crystals, our DFT code's and VASP's mean charges of an element differed by 0.01 e in the median, and by about 0.3 e at most, in perchlorates, where our DFT code's match a calculation with all the electrons."}, "notes": ["Sites are numbered by element in the order of the structure's list, and are given only where an element's atoms differ by 0.05 e or more.", "A Bader charge is not an oxidation state: in a salt it's usually smaller, and in an alloy it also counts how the atoms share the space.", "Our own script averages the atoms' charges, and gives any maximum of the density on a bond between two like atoms of a non-metal or metalloid to those atoms.", "Electrons between the atoms, as in an electride, count as an atom's unless the density has a maximum there."], "values": {"mean_charges_e": {"Ba": 0.8, "Ca": 0.58, "Pd": -3.13}, "charges_of_unlike_sites_e": {"Ca1": 0.99, "Ca2": -0.27, "Ca3": 0.8}, "mean_basin_volumes_Å3": {"Ba": 48.4, "Ca": 35.3, "Pd": 62.1}}, "structure": {"cell": {"a": 6.286, "b": 7.519, "c": 10.817, "beta": 99.97}, "sites": [["Ba", "2e", 0.2269, 0.25, 0.4553], ["Ca", "2e", 0.1217, 0.25, 0.0615], ["Ca", "2e", 0.8128, 0.25, 0.736], ["Ca", "4f", 0.3576, 0.5069, 0.8219], ["Pd", "2e", 0.6452, 0.25, 0.9694]], "relaxed_in": "r²SCAN", "starting_structure": "a calculated one from the Alexandria database"}, "ground_state": {"method": "r²SCAN", "program": "our DFT code", "energy_above_hull_meV_per_atom": 59, "magnetic_order": "none"}, "run_times": {"this_property": ["Our DFT code, r²SCAN single point with Bader charges (12 atoms, 200 k-points): 21 s on 16 vCPUs (AMD EPYC)."]}}